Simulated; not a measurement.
{"formula": "BaNi2Si", "space_group": "Pmmn", "property": "electric field gradients and quadrupole couplings", "method": {"name": "r²SCAN", "program": "our DFT code", "known_error": "In our tests on 74 crystals, 83 quadrupole couplings of various elements lay typically 10% from the measured ones, and within 25% four times in five, though small ones can be far off."}, "notes": ["The gradients are for atoms at rest. Vzz is the tensor's principal value of largest size. A coupling is the size of eQVzz/h, for the isotope's tabulated quadrupole moment Q (Stone, IAEA, INDC(NDS)-0833, 2021).", "The gradient at Ni is less sure than the known error says. In our repeats of gradients over 0.3 × 10²¹ V/m² that passed our other checks, our DFT code's and VASP's sizes differed by over a quarter at 17 of 48 sites of Ni and 12 of 44 of Ir, against 4% of all others."], "caution": "Some of these results are doubtful; see the notes after them.", "structure": {"origin_choice": 2, "cell": {"a": 4.029, "b": 6.491, "c": 6.04}, "sites": [["Ba", "2a", 0.25, 0.25, 0.1211], ["Ni", "4e", 0.25, 0.0647, 0.5945], ["Si", "2b", 0.25, 0.75, 0.4062]], "relaxed_in": "r²SCAN", "starting_structure": "a calculated one from the Open Quantum Materials Database"}, "values": {"sites": {"Ba": {"Vzz_1e21_V_per_m2": -20.7, "asymmetry": 0.16, "Vzz_axis": "along c", "isotope": "137Ba", "quadrupole_coupling_size_MHz": 118, "highest_NQR_line_MHz": 59.2}, "Ni": {"Vzz_1e21_V_per_m2": 5.76, "asymmetry": 0.23, "isotope": "61Ni", "quadrupole_coupling_size_MHz": 22.6, "highest_NQR_line_MHz": 11.4}, "Si": {"Vzz_1e21_V_per_m2": 3.6, "asymmetry": 0.25}}}, "ground_state": {"method": "r²SCAN", "program": "our DFT code", "energy_above_hull_meV_per_atom": 0, "magnetic_order": "none"}, "notes_on_the_results": {"notes": ["At Ni and Si, a coarser mesh of k-points may change the gradient by up to a quarter, or by 0.04 × 10²¹ V/m² where it is small."]}, "run_times": {"this_property": ["Our DFT code, r²SCAN single point with electric field gradients, 2 runs (8 atoms): 11 s (1,176 k-points) and 14 s (2,520 k-points) on 16 vCPUs (AMD EPYC)."]}}